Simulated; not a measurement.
{"material": "amorphous SiO₂/largely crystalline HfO₂ with an oxide layer of 50% In and 50% Li", "family": "dipole layers between amorphous silica and largely crystalline hafnia", "design": {"dopant": "Li", "codopant": "In", "share": 50}, "added_cations_1e14_per_cm2": {"In": 3.63, "Li": 3.63}, "method": "Learned potentials made this structure. NEP89 quenched the two films, and PET-MAD relaxed them, and then, with every mass set to 25 u, melted the middle of the stack at 5000 K, held it at 3200 K for 4.5 ps, cooled it to 1400 K in 9 ps and then to 100 K, and relaxed it. r²SCAN at 500 eV (PAW, Γ point, dipole correction) then relaxed it for up to 12 steps, towards 0.12 eV/Å. Atoms tagged 0 stayed where the potentials put them, and those tagged 2 moved as one body. The undoped stacks' and crystalline oxides' values were calculated beforehand in the DFT code, with the same PAW files. A threshold shift is the vacuum step of a blank, which is the same stack with a layer of HfO₂, less this stack's.", "check_against_measurements": "This method missed its check: for six elements, differences between mean shifts were 0.32 V off, where 0.25 was allowed and predicting no change gives 0.44. That supports a large change's direction, and not its size. The other quantities are unchecked. No measured shift was compared for In. No measured shift was compared for Li.", "limits": "There is no silicon channel, gate metal or fixed charge, and the layer was put at the interface by hand. The potentials have no explicit long-range electrostatics. PET-MAD's energies favour large dipoles more than r²SCAN's do, so it probably exaggerates differences between layers. The slab's free faces can set its gap. The melt's height is fixed by an assumed volume for each oxide, which the added thickness mostly repeats.", "note": "This is one small glass. Its step scatters from glass to glass by 0.6 to 1.2 V, depending on the layer, so only the mean of many is a prediction. A state's shares are as the DFT code divides it among the atoms, and another division would give other shares.", "zero_of_the_shifts": "The blank only adds HfO₂ to HfO₂, which should shift nothing, yet its vacuum step lies 0.26 ± 0.05 V from that of the stack with no layer, for an unknown cause. So the zero of these shifts is unsure by about that much, and those from the blank were mostly more negative than the measured ones.", "threshold_shift_of_all_cells_V": {"mean": -0.662, "standard_error": 0.074, "cells": 127, "mean_from_the_stack_with_no_layer": -0.394}, "r2SCAN": {"vacuum_step_hafnia_less_silica_eV": -1.655, "slab_gap_eV": 3.777, "highest_filled_state_shares": {"Si": 0.04, "O": 0.92, "Hf": 0.01, "In": 0.0, "Li": 0.03}, "lowest_empty_state_shares": {"Si": 0.01, "O": 0.58, "Hf": 0.12, "In": 0.26, "Li": 0.02}, "threshold_shift_V": 0.054, "largest_force_left_eV_per_angstrom": 0.057, "dopants": {"In": {"effective_coordination_number": 4.85, "oxygen_bond_angstrom": 2.121, "share_of_its_oxygens_on_Si": 0.24, "share_of_its_oxygens_on_Hf": 0.76}, "Li": {"effective_coordination_number": 3.49, "oxygen_bond_angstrom": 2.0, "share_of_its_oxygens_on_Si": 0.62, "share_of_its_oxygens_on_Hf": 0.46}}, "Si_O_Si_bridges": 44, "oxygens_on_one_Si": 8, "O_O_bonds": 0}, "structure_from_the_learned_potentials": {"cell_angstrom": [10.5, 10.5, 28.0], "elements": "Si Si Si Si O Si O O O O O O O O Si O Si O O O O Si Si O Si O Si Si O Si O Si O O Si O O Si Si O Si O O O Si O Si O O O O O O O O Si O O O Si O O O O O O Si O O O Si O O O O Hf Hf Hf O O Hf O Hf O Hf O O Hf O O Hf Hf O O Hf Hf O O Hf Hf O O O O Hf O O Hf O Hf O O Hf O O O O O O O Hf O O O O Hf Hf O O O O O Hf Hf O O O O O O O O Hf Hf O In O O In Li In O Li O Li O O In Li O", "tags": "1011010101001010100110011001000000101001000111001101111100101101010111101222222221111221111221211111112211122121212122121112112122111222121222221111111111111111", "positions_angstrom": [[7.021, 9.216, 13.519], [0.029, 0.477, 6.109], [4.758, 1.357, 10.866], [2.159, 2.223, 9.838], [0.359, 4.674, 5.47], [9.672, 2.672, 10.906], [9.82, 3.483, 7.492], [8.902, 1.415, 11.658], [0.684, 6.24, 7.68], [7.146, 0.094, 14.418], [0.181, 1.954, 5.458], [3.672, 9.9, 7.761], [9.869, 7.535, 9.858], [10.15, 7.222, 5.481], [4.457, 3.875, 9.399], [7.643, 7.976, 5.559], [10.271, 6.18, 9.066], [6.54, 6.491, 7.357], [8.519, 3.264, 5.189], [5.21, 0.115, 9.884], [0.557, 7.266, 15.3], [5.299, 6.483, 8.369], [2.772, 0.63, 7.16], [4.349, 4.329, 12.698], [8.676, 10.327, 11.267], [7.267, 3.893, 7.411], [9.726, 9.904, 8.63], [3.312, 5.548, 12.808], [4.418, 3.445, 7.86], [9.18, 8.419, 5.986], [9.658, 9.838, 5.31], [4.358, 3.107, 6.29], [4.987, 6.878, 5.278], [2.139, 1.494, 8.388], [0.318, 5.148, 11.926], [1.559, 10.446, 6.318], [7.356, 9.876, 12.029], [0.732, 6.16, 6.05], [6.57, 6.749, 5.769], [5.294, 8.037, 8.911], [3.713, 6.039, 5.941], [9.44, 8.628, 7.604], [3.912, 6.239, 7.545], [5.297, 2.753, 10.212], [4.405, 9.38, 9.149], [3.696, 6.682, 11.671], [8.556, 4.02, 8.366], [9.779, 0.637, 7.554], [5.33, 1.327, 12.392], [9.985, 6.178, 12.824], [2.232, 6.563, 5.548], [0.614, 2.244, 10.325], [5.238, 5.311, 9.501], [9.916, 9.421, 11.777], [8.629, 3.194, 9.77], [0.264, 8.588, 10.679], [7.074, 5.351, 5.118], [8.817, 5.601, 8.689], [9.952, 3.714, 12.132], [9.993, 3.36, 5.881], [0.393, 5.274, 10.281], [3.112, 1.378, 10.862], [3.708, 4.437, 5.593], [0.59, 9.685, 9.491], [3.584, 1.677, 6.201], [1.807, 4.949, 12.496], [7.146, 3.866, 5.787], [2.87, 3.707, 9.807], [3.302, 8.931, 10.224], [8.522, 10.205, 9.664], [2.977, 8.123, 11.567], [5.812, 2.971, 5.556], [0.543, 2.846, 15.445], [0.691, 6.613, 22.829], [7.695, 6.613, 22.822], [4.194, 10.494, 21.351], [5.944, 2.659, 22.452], [7.694, 10.496, 21.353], [5.944, 4.129, 21.059], [9.446, 6.658, 20.866], [9.443, 2.658, 22.458], [5.837, 0.504, 17.027], [4.479, 9.39, 17.427], [0.526, 2.585, 18.492], [9.241, 6.765, 14.601], [5.945, 6.657, 20.866], [9.445, 4.129, 21.068], [1.864, 1.231, 15.601], [3.82, 7.919, 18.63], [6.174, 8.344, 17.759], [7.626, 0.923, 16.127], [7.694, 5.244, 21.349], [7.69, 3.806, 22.879], [0.66, 5.317, 19.175], [0.694, 5.246, 21.354], [7.397, 4.134, 16.295], [4.383, 2.693, 18.74], [8.237, 8.287, 14.001], [0.816, 3.979, 17.099], [2.581, 1.505, 18.72], [9.396, 4.729, 17.194], [2.668, 0.211, 17.23], [2.441, 1.41, 20.869], [2.443, 9.382, 21.068], [9.566, 1.189, 18.791], [0.697, 0.181, 19.244], [2.37, 5.355, 17.13], [0.692, 10.496, 21.355], [5.946, 1.406, 20.869], [5.811, 6.699, 18.714], [2.44, 6.66, 20.871], [8.056, 2.545, 15.126], [4.194, 5.245, 21.35], [4.141, 5.455, 19.209], [4.196, 6.611, 22.824], [7.554, 2.458, 17.742], [9.443, 9.381, 21.063], [4.195, 3.804, 22.877], [4.275, 0.201, 19.226], [5.945, 9.378, 21.062], [5.994, 1.49, 18.796], [7.718, 0.362, 19.295], [7.659, 5.838, 19.208], [0.693, 1.364, 22.829], [8.057, 5.218, 14.828], [9.467, 6.366, 18.482], [2.444, 2.658, 22.455], [9.32, 0.217, 16.983], [7.692, 9.055, 22.879], [0.691, 9.056, 22.88], [0.675, 7.759, 18.322], [8.959, 7.393, 16.821], [2.324, 6.627, 18.745], [2.443, 7.908, 22.456], [4.194, 9.053, 22.878], [0.694, 3.806, 22.882], [2.562, 2.731, 16.999], [7.694, 1.363, 22.828], [3.342, 6.303, 14.232], [4.193, 1.362, 22.824], [2.444, 4.131, 21.066], [9.443, 1.409, 20.872], [5.944, 7.907, 22.452], [9.443, 7.907, 22.452], [5.472, 3.355, 15.676], [4.638, 2.748, 13.872], [3.303, 1.3, 14.363], [5.955, 5.383, 17.166], [4.188, 4.188, 17.241], [7.177, 1.288, 12.882], [2.254, 8.132, 14.582], [5.591, 8.611, 13.557], [4.906, 7.374, 14.707], [2.962, 9.056, 12.866], [4.337, 10.112, 13.539], [1.403, 7.734, 11.362], [1.021, 9.955, 15.243], [10.48, 8.887, 16.701], [9.59, 3.236, 14.205], [3.849, 8.621, 15.784]]}, "structure_after_r2SCAN": {"cell_angstrom": [10.5, 10.5, 28.0], "elements": "Si Si Si Si O Si O O O O O O O O Si O Si O O O O Si Si O Si O Si Si O Si O Si O O Si O O Si Si O Si O O O Si O Si O O O O O O O O Si O O O Si O O O O O O Si O O O Si O O O O Hf Hf Hf O O Hf O Hf O Hf O O Hf O O Hf Hf O O Hf Hf O O Hf Hf O O O O Hf O O Hf O Hf O O Hf O O O O O O O Hf O O O O Hf Hf O O O O O Hf Hf O O O O O O O O Hf Hf O In O O In Li In O Li O Li O O In Li O", "tags": "1011010101001010100110011001000000101001000111001101111100101101010111101222222221111221111221211111112211122121212122121112112122111222121222221111111111111111", "positions_angstrom": [[6.963, 9.084, 13.429], [0.029, 0.477, 6.109], [4.75, 1.34, 10.853], [2.155, 2.224, 9.835], [0.359, 4.674, 5.47], [9.66, 2.662, 10.893], [9.82, 3.483, 7.492], [8.907, 1.412, 11.664], [0.684, 6.24, 7.68], [6.893, -0.112, 14.433], [0.181, 1.954, 5.458], [3.672, 9.9, 7.761], [9.846, 7.528, 9.86], [10.15, 7.222, 5.481], [4.455, 3.872, 9.397], [7.643, 7.976, 5.559], [10.27, 6.183, 9.059], [6.54, 6.491, 7.357], [8.519, 3.264, 5.189], [5.2, 0.097, 9.882], [0.474, 7.193, 15.29], [5.299, 6.483, 8.369], [2.772, 0.63, 7.16], [4.329, 4.342, 12.712], [8.675, 10.334, 11.271], [7.267, 3.893, 7.411], [9.726, 9.904, 8.63], [3.263, 5.533, 12.789], [4.418, 3.445, 7.86], [9.18, 8.419, 5.986], [9.658, 9.838, 5.31], [4.358, 3.107, 6.29], [4.987, 6.878, 5.278], [2.139, 1.494, 8.388], [0.3, 5.13, 11.896], [1.559, 10.446, 6.318], [7.358, 9.884, 12.032], [0.732, 6.16, 6.05], [6.57, 6.749, 5.769], [5.298, 8.038, 8.906], [3.713, 6.039, 5.941], [9.44, 8.628, 7.604], [3.912, 6.239, 7.545], [5.286, 2.739, 10.202], [4.398, 9.369, 9.143], [3.648, 6.647, 11.641], [8.556, 4.02, 8.366], [9.779, 0.637, 7.554], [5.32, 1.306, 12.377], [9.976, 6.176, 12.784], [2.232, 6.563, 5.548], [0.608, 2.238, 10.322], [5.242, 5.305, 9.496], [9.918, 9.428, 11.772], [8.617, 3.18, 9.761], [0.248, 8.579, 10.673], [7.074, 5.351, 5.118], [8.817, 5.601, 8.689], [9.916, 3.718, 12.105], [9.993, 3.36, 5.881], [0.398, 5.268, 10.26], [3.105, 1.378, 10.861], [3.708, 4.437, 5.593], [0.588, 9.669, 9.485], [3.584, 1.677, 6.201], [1.777, 4.892, 12.481], [7.146, 3.866, 5.787], [2.865, 3.708, 9.805], [3.284, 8.902, 10.196], [8.524, 10.213, 9.667], [2.958, 8.102, 11.54], [5.812, 2.971, 5.556], [0.291, 2.769, 15.38], [0.476, 6.525, 22.731], [7.479, 6.525, 22.724], [3.979, 10.406, 21.254], [5.728, 2.571, 22.354], [7.478, 10.408, 21.255], [5.728, 4.041, 20.962], [9.23, 6.57, 20.769], [9.227, 2.57, 22.361], [5.63, 0.458, 16.949], [4.298, 9.344, 17.307], [0.338, 2.483, 18.424], [9.177, 6.686, 14.554], [5.729, 6.569, 20.768], [9.229, 4.042, 20.97], [1.657, 1.182, 15.483], [3.563, 7.815, 18.373], [5.977, 8.284, 17.702], [7.416, 0.825, 16.054], [7.479, 5.156, 21.251], [7.474, 3.718, 22.782], [0.447, 5.22, 19.083], [0.478, 5.158, 21.257], [7.211, 4.039, 16.175], [4.17, 2.628, 18.639], [8.232, 8.237, 13.938], [0.597, 3.884, 17.032], [2.371, 1.411, 18.616], [9.175, 4.62, 17.16], [2.442, 0.12, 17.129], [2.225, 1.322, 20.772], [2.227, 9.294, 20.97], [9.366, 1.102, 18.701], [0.475, 0.071, 19.144], [2.159, 5.247, 17.047], [0.476, 10.408, 21.257], [5.73, 1.318, 20.771], [5.61, 6.612, 18.601], [2.224, 6.572, 20.773], [7.75, 2.413, 14.954], [3.978, 5.157, 21.253], [3.942, 5.382, 19.113], [3.98, 6.523, 22.727], [7.358, 2.405, 17.627], [9.227, 9.293, 20.965], [3.979, 3.716, 22.78], [4.076, 0.124, 19.123], [5.729, 9.29, 20.964], [5.787, 1.444, 18.706], [7.502, 0.303, 19.194], [7.441, 5.755, 19.122], [0.478, 1.276, 22.732], [8.092, 5.044, 14.745], [9.255, 6.27, 18.399], [2.228, 2.57, 22.357], [9.125, 0.14, 16.889], [7.477, 8.967, 22.782], [0.475, 8.968, 22.782], [0.461, 7.668, 18.27], [8.796, 7.301, 16.728], [2.106, 6.524, 18.65], [2.227, 7.821, 22.358], [3.979, 8.965, 22.781], [0.478, 3.718, 22.784], [2.343, 2.638, 16.913], [7.478, 1.276, 22.731], [3.234, 6.304, 14.207], [3.977, 1.274, 22.726], [2.228, 4.043, 20.968], [9.227, 1.321, 20.775], [5.728, 7.819, 22.354], [9.227, 7.82, 22.355], [5.275, 3.297, 15.602], [4.498, 2.673, 13.776], [3.125, 1.274, 14.295], [5.789, 5.324, 17.041], [3.988, 4.115, 17.125], [7.128, 1.262, 13.017], [2.115, 8.128, 14.502], [5.59, 8.365, 13.339], [4.804, 7.331, 14.598], [2.932, 9.042, 12.831], [4.32, 9.888, 13.739], [1.381, 7.718, 11.353], [0.839, 9.887, 15.144], [10.323, 8.824, 16.641], [9.314, 3.312, 14.128], [3.824, 8.766, 15.527]]}, "run_times": ["melt and quench of 2 cells with the learned potential PET-MAD, 64 runs (160 atoms): 4,083 to 8,524 s each on 4 vCPUs (AMD EPYC).", "r²SCAN relaxation, 127 runs (160 atoms): 105 to 904 s each on 16 vCPUs (AMD EPYC, Intel Xeon).", "HSE06 single point, 4 runs (160 atoms): 442 to 1,433 s each on 16 vCPUs (AMD EPYC, Intel Xeon)."]}